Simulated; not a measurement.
{"formula": "Mg5SeS4", "space_group": "I4/mmm", "property": "point defect", "of": {"defect": "Li on Mg's site", "site": ["Mg", "2a", 0, 0, 0]}, "method": {"name": "r²SCAN supercell at one k-point, searched from several starting structures in PBEsol, corrected for its size, and set against HSE06's band edges", "program": "VASP 6.6.1, with our DFT code for the band edges and the permittivity, and pydefect 0.10.1 for the correction", "known_error": "Twenty-four acceptors' levels were 0.26 eV from measured ones on average, and mostly too deep, and localised holes were up to 0.8 eV too deep; formation energies were 0.5 eV off for Schottky and Frenkel pairs, nearly all in halides, and a like calculation of neutral oxygen vacancies was 0.8 eV off."}, "notes": ["Aligned by the mean electrostatic potential, HSE06's valence-band top lies 0.40 eV below r²SCAN's, and its conduction-band bottom 0.07 eV below r²SCAN's, whose gap is 3.19 eV with the supercell's settings. Unless it is said below, a deep level stays put while those edges move, so its depth changes by that edge's shift.", "The remaining notes are on the crystal's structure and ground state.", "The gap in r²SCAN is typically 20 to 30% too narrow, by our tests."], "caution": "Some of these results are doubtful; see the notes after them.", "values": {"host_band_gap_eV": 3.51, "stable_charges": [0, -1], "further_charges_may_be_stable": true, "transition_levels": [{"charges": "0/-1", "above_valence_band_eV": 0.54, "below_conduction_band_eV": 2.98, "kind": "hole localised at the defect"}], "formation_energy_with_fermi_level_at_valence_band_top_eV": {"+1": 1.35, "0": 0.95, "-1": 1.48}, "formation_energy_with_fermi_level_in_mid_gap_eV": -0.27, "growth_for_these_energies": {"favours_the_defect": "most", "chemical_potentials_from_elements_at_0_K_eV": {"Li": -2.13, "Mg": -2.91}, "in_equilibrium_with": ["the phases into which the crystal would decompose, in its place", "solid MgSe from the Materials Project", "solid Li₂Se from the Materials Project", "solid MgSe₂ from the Materials Project"]}, "unpaired_electrons": {"0": 1, "-1": 0}}, "structure": {"cell": {"a": 3.722, "c": 26.274}, "sites": [["Mg", "2a", 0, 0, 0], ["Mg", "4e", 0, 0, 0.2003], ["Mg", "4e", 0, 0, 0.3964], ["Se", "2b", 0, 0, 0.5], ["S", "4e", 0, 0, 0.1018], ["S", "4e", 0, 0, 0.2989]], "relaxed_in": "r²SCAN", "starting_structure": "a calculated one from the Alexandria database"}, "ground_state": {"method": "r²SCAN", "program": "our DFT code", "energy_above_hull_meV_per_atom": 13, "magnetic_order": "none"}, "notes_on_the_results": {"notes": ["Charges from +3 to −1 were calculated, in a supercell of 90 atoms whose images lie 11.2 Å apart. There, at one mean-value k-point, away from Γ, VASP relaxed 16 defect structures with PBEsol, and then, with r²SCAN, the best at each charge that the defect held. A relaxation stops, often at its first step in the second functional, once it is predicted to gain under 4 meV more in the first or 8 meV in the second, and that gain is counted. One that runs out of steps may have up to 50 meV left. The size correction (after Kumagai and Oba) uses a static permittivity of 15.5 to 15.9 by axis. Of three sites it is on the one that is lowest at a charge of −1, by 0.12 and 0.13 eV in PBEsol. Its other charges were started only there, and on another site its levels may differ.", "At the level (0/−1) the hole is localised on a single Se (one with 1 Li and 5 Mg neighbours). Its energy is taken from the orbital that it empties, in the distorted cell with that orbital filled, since r²SCAN would spread it out, and moves with the valence-band top from r²SCAN to HSE06. In our tests holes that spread this far over their neighbours came out 0.2 to 0.3 eV too deep in a cell of the usual size. It isn't known whether the defect can turn positive, since no starting structure put a second hole into the first one's distortion.", "At a charge of −1, it has 4 Se at 2.63 Å and 2 S at 2.73 to 2.76 Å, where Mg had 4 Se at 2.63 Å and 2 S at 2.68 Å. At a charge of 0 the defect has the localised hole. 45% of its orbital is on one Se, with 36% in all on four more Se nearby. The first Se's 5 bonds to Mg, of 2.60 to 2.70 Å, lengthen by between 0.04 and 0.16 Å, and its bond to Li, of 2.63 Å, lengthens by 0.14 Å.", "At a charge of +1 it or the atoms near it can rearrange, but the best such structure that was found misses being stable by 0.40 eV where it comes nearest: it has 2 S at 2.58 to 2.97 Å and 4 Se at 2.63 to 2.68 Å, where Mg had 4 Se at 2.63 Å and 2 S at 2.68 Å, and 2 S atoms have moved 0.7 to 0.8 Å off their sites, and two S have formed a bond of 2.17 Å.", "These energies put the crystal 13 meV per atom above its competing phases of other formulas, which is within the functional's error, so it is taken as level with them, which narrows the chemical potentials' range or fixes them.", "The following capture's numbers are only for information, and aren't settled, since the carrier is loosely trapped, and in GaN such a one's emission came out 0.8 eV too low. At a charge of 0 the defect can capture an electron from the conduction-band bottom, which frees 2.98 eV. The atoms then move, by 1.3 amu^½ Å in mass-weighted distance, and give 0.49 eV to phonons, so the emission peaks at 2.49 eV. Of that relaxation, 0.22 eV is the correction for the cell's size, mostly for the ions' polarisation beyond it. The motion and its forces are only those within the cell. By the forces that set off that motion, the phonons' mean energy is 41 meV, and so the Huang–Rhys factor is 12. That makes the band 0.34 eV wide at half its height in the cold, and 0.41 eV at 300 K. The two states' parabolas cross 3.1 eV up, which is the classical barrier to capture without light. Any error in HSE06's gap passes into these energies.", "With the Fermi level less than 2.03 eV below the conduction-band bottom its energy is below zero, so it would form until it had pushed the Fermi level back.", "Only the nearest neighbours are listed, so longer bonds may be left out. HSE06 often makes so wide a gap too narrow, by a few tenths of an eV or, in the widest, by over 2 eV, so levels may lie further from one edge or both than is given, and one just inside the true gap may be missed. The edges' error also passes into the formation energies of charged states, and of those with a shallow or localised carrier."]}, "run_times": {"this_property": ["Our DFT code, r²SCAN single point (10 atoms, 49 k-points): 6 s on 4 vCPUs (AMD EPYC).", "Our DFT code, HSE06 single point with band energies (10 atoms, 25 k-points, bands at 4 k-points): 22 s on 16 vCPUs (AMD EPYC).", "Our DFT code, r²SCAN single point with band energies (10 atoms, 144 k-points, bands at 4 k-points): 6 s on 4 vCPUs (AMD EPYC).", "Our DFT code, r²SCAN DFPT Γ-point phonons, permittivity and Born charges with their ground state (10 atoms, 49 k-points, further k-points of its own for the field's response): 23 s on 16 vCPUs (Intel Xeon).", "pydefect, finite-size charge corrections, 22 runs: 2 to 4 s each on 4 vCPUs (AMD EPYC), summing to 64 s.", "Its runs, timed or not, include those on the perfect crystal, and any on an element, but not those behind its hull of competing phases."]}}